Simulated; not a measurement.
{"formula": "YbP", "space_group": "Fm-3m", "property": "the elastic constants, and the bulk, shear and Young's moduli", "method": {"name": "small strains, starting from the crystal as relaxed in revPBE+D3", "program": "our DFT code", "run_in": "revPBE+D3", "as_run": ["Our DFT code strained the relaxed crystal, in revPBE+D3."], "in_general": "The cell is strained slightly along each independent direction, its atoms are relaxed, and the elastic constants are read from the stresses, in the ground state's own method and magnetic order. The moduli are Hill's means for a dense polycrystal at 0 K. They say how a perfect crystal gives at first, and nothing of when it yields or breaks. Our DFT code, VASP or ABINIT gives the forces and stresses, and our own scripts fit the constants to them. Outside our DFT code they also relax the atoms, and they correct VASP's stress for its cutoff."}, "notes": ["Our DFT code strained the relaxed crystal, in revPBE+D3."], "caution": "Some of these results are doubtful; see the notes after them.", "values": {"bulk_modulus_in_GPa": 73, "shear_modulus_in_GPa": 45, "Young's_modulus_in_GPa": 113}, "structure": {"cell": {"a": 5.496}, "sites": [["Yb", "4a", 0, 0, 0], ["P", "4b", 0.5, 0.5, 0.5]], "relaxed_in": "revPBE+D3", "starting_structure": "a calculated one from the Materials Project"}, "notes_on_the_results": {"notes": ["Elastic constants in GPa (atoms relaxed under strains of about 2%): C₁₁ = 205, C₁₂ = 7.0, C₄₄ = 25.2.", "A polycrystal, by Hill's mean: bulk modulus 73.1 GPa, shear modulus 45.3 GPa, Young's modulus 113 GPa, Poisson's ratio 0.24. The crystal is so anisotropic that the mean is only a rough guide, since Reuss's and Voigt's bounds put the shear modulus between 35.9 and 54.8 GPa."]}, "run_times": {"this_calculation": ["Our DFT code, revPBE+D3 relaxation in a fixed cell for the elastic constants, 2 runs (2 atoms, 21×21×21 k-mesh, 1 step): 5 to 7 s each on 16 vCPUs (AMD EPYC)."]}}